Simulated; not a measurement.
{"conductor": "W (bcc)", "boundary": "Σ19 (116)[1-10] symmetric tilt boundary", "disorientation_deg": 26.5, "guest": "Si", "series": ["The resistance that guests add to the Σ19 (116)[1-10] symmetric tilt boundary of W (bcc)", "The resistance that Si adds to conductors' grain boundaries"], "method": "Landauer transmission at zero bias between two semi-infinite perfect crystals, from plane-wave PAW DFT in our DFT code, in r²SCAN, PBEsol, LAK (the meta-GGA of Lebeda, Aschebrock and Kümmel) and PBEsol+SOC (with spin–orbit coupling), all on one structure. The junction's potential comes from a slab of 95 atoms, with about 15 Å or more of each crystal, k-points that span 38 Å or more, a Gaussian smearing of 0.1 eV and no search for lower electronic states. Each crystal's potential comes from a bulk run of its own. The plane waves fade out smoothly around 330 eV in r²SCAN, 330 eV in PBEsol, 570 eV in LAK and 330 eV in PBEsol+SOC. The conductance per area, G, is averaged over the electrons' energies at 300 K, with the atoms at rest, and is summed over 892 inequivalent k-points in r²SCAN, which the program refined. With G₁ and G₂ the perfect crystals' ballistic conductances, the specific resistance is 1/G − (1/G₁ + 1/G₂)/2, a formula that takes the arriving electrons' directions to be randomised. 1 fΩ m² is 10⁻¹⁵ Ω m². Those sizes and methods are of the cell with 3.23 guests per nm². The clean boundary has the same cutoffs, in its own repeat.", "structure_found_by": "The clean boundary is flat, ordered and at 0 K. 2,143 trials on interatomic potentials, ranked by the learned potential PET-MAD, proposed its forms. r²SCAN relaxed the best in a periodic bicrystal, whose boundaries are about 13 Å apart, and this is the lowest that ended soundly, or the simplest that ties with it. It was then set between two perfect crystals at r²SCAN's lattice, which were held at the offset of that bicrystal's grains, and r²SCAN relaxed the 19 Å between them again, in a slab with about 7 Å or more of each. At 1.62 guests per nm², a learned potential proposed the guest's sites, r²SCAN relaxed 7 of them, and the lowest sound one was taken. Each denser cell starts from that site in a smaller repeat, with no new search, so it needn't be the lowest form at its coverage, and whether it would form wasn't calculated. Every cell was relaxed as a bicrystal with guests at one of its two boundaries, whose grains could part and slide, and then between perfect crystals as the clean one was. The guests are an ordered array, and not a random one. The dilute guest had no moment over 0.1 μB, so no cell has spin.", "tests": "On 15 ordered grain boundaries in 11 conductors, 25 Å of each crystal in the slab changed the resistance by at most 0.5%. Relaxing a region about 10 Å thicker around each of those boundaries changed its resistance by at most 2%. As a second code, SIESTA with TBtrans repeated 200 of our smaller ordered boundaries in PBEsol, on the same structures and by the same formula. Of those, 95 had a guest, and 183 were drawn at random. It gave no result on 2 more. Our DFT code's whole resistance differed from SIESTA's by a median 1.3%, and by at most 20%. In seven null tests, in which the guest was the host's own atom in a shaken supercell, the resistance came within 1.5% of the clean boundary's, and our margin for a real change is twice that. Without the refined run, what the guests add in the main method moved by a median 0.2% of the clean boundary's resistance, and by at most 3%, in 51 cells of 19 cases. A null test at copper's coherent twin was then 3.6% off, so without that run the margin is 7% at a boundary that reflects under a tenth.", "lab_check": "We found no usable measurement of what a known amount of an impurity adds to a boundary's resistance. On elemental metals' clean boundaries this method missed its lab check, as in earlier studies, since real polycrystals resisted up to several times as much.", "the_dilute_site": {"about": "In r²SCAN, PBEsol and RPBE, on r²SCAN's structures, scaled to each method's lattice, at a fixed length and at 0 K. A negative energy favours the boundary over the guest's lowest site in the bulk. In 20 tests, twice the area moved such an energy by about 0.04 eV on average (3 to 6% of the mean size), and by 0.2 eV at most. The lab check above isn't of these energies.", "sort": "in place of W", "distance_from_the_boundary's_plane_A": 0.49, "segregation_energy_eV": {"r²SCAN": -2.26, "PBEsol": -2.07, "RPBE": -2.05}}, "by_coverage": [{"guests_per_nm2": 1.62, "guests'_spacing_along_their_rows_and_between_those_A": [8.2, 7.5], "doubts": ["Some of these results are doubtful; see the notes after them."], "results": {"r²SCAN": {"specific_resistance_fOhm_m2": 1.32, "conductance_per_fOhm_m2": 0.4061, "perfect_crystal's_ballistic_conductance_per_fOhm_m2": 0.878, "percent_of_channels_reflected": 53.7, "program's_estimate_of_the_k_sum's_error_in_the_conductance_percent": 0.7}, "PBEsol": {"specific_resistance_fOhm_m2": 1.24, "conductance_per_fOhm_m2": 0.4374, "perfect_crystal's_ballistic_conductance_per_fOhm_m2": 0.96, "percent_of_channels_reflected": 54.4, "program's_estimate_of_the_k_sum's_error_in_the_conductance_percent": 0.7}, "LAK": {"specific_resistance_fOhm_m2": 1.48, "conductance_per_fOhm_m2": 0.3604, "perfect_crystal's_ballistic_conductance_per_fOhm_m2": 0.774, "percent_of_channels_reflected": 53.4, "program's_estimate_of_the_k_sum's_error_in_the_conductance_percent": 0.7}, "PBEsol+SOC": {"specific_resistance_fOhm_m2": 1.45, "conductance_per_fOhm_m2": 0.3734, "perfect_crystal's_ballistic_conductance_per_fOhm_m2": 0.814, "percent_of_channels_reflected": 54.1, "program's_estimate_of_the_k_sum's_error_in_the_conductance_percent": 0.7}}, "clean_boundary's_specific_resistance_fOhm_m2": {"r²SCAN": 1.3, "PBEsol": 1.18, "LAK": 1.57, "PBEsol+SOC": 1.42}, "added_resistance_fOhm_m2": {"r²SCAN": 0.02, "PBEsol": 0.06, "LAK": -0.09, "PBEsol+SOC": 0.03}, "added_as_percent_of_the_clean": {"r²SCAN": 2, "PBEsol": 5, "LAK": -6, "PBEsol+SOC": 2}, "agreement": "The methods disagree on the sign.", "in_r²SCAN": {"guest's_neighbours_within_1.25_times_its_shortest_bonds_A": {"W": [2.53, 2.54, 2.56, 2.6, 2.6, 2.62, 2.62, 2.77, 2.77, 3.12, 3.12]}, "widening_over_the_clean_boundary_A": -0.13, "grains'_slide_from_the_start_A": 0.06, "largest_change_in_a_distance_under_3.5_A_from_the_start_A": 0.04, "guest's_Bader_charge_e": -0.6}, "notes_on_the_results": {"doubts": ["The methods differ by more than twofold on what the guest adds, so its size is unsettled.", "In r²SCAN and PBEsol and LAK and PBEsol+SOC this cell or the clean one lacks the second, refined self-consistent run, so their difference is less sure.", "In the transmission's longer slab r²SCAN leaves a force of 0.11 eV/Å on a relaxed atom."]}}, {"guests_per_nm2": 3.23, "guests'_spacing_along_their_rows_and_between_those_A": [4.5, 6.9], "doubts": ["Some of these results are doubtful; see the notes after them."], "results": {"r²SCAN": {"specific_resistance_fOhm_m2": 1.41, "conductance_per_fOhm_m2": 0.3927, "perfect_crystal's_ballistic_conductance_per_fOhm_m2": 0.877, "percent_of_channels_reflected": 55.2, "program's_estimate_of_the_k_sum's_error_in_the_conductance_percent": 0.8}, "PBEsol": {"specific_resistance_fOhm_m2": 1.34, "conductance_per_fOhm_m2": 0.4198, "perfect_crystal's_ballistic_conductance_per_fOhm_m2": 0.959, "percent_of_channels_reflected": 56.2, "program's_estimate_of_the_k_sum's_error_in_the_conductance_percent": 0.8}, "LAK": {"specific_resistance_fOhm_m2": 1.53, "conductance_per_fOhm_m2": 0.3543, "perfect_crystal's_ballistic_conductance_per_fOhm_m2": 0.772, "percent_of_channels_reflected": 54.1, "program's_estimate_of_the_k_sum's_error_in_the_conductance_percent": 1.0}, "PBEsol+SOC": {"specific_resistance_fOhm_m2": 1.62, "conductance_per_fOhm_m2": 0.3509, "perfect_crystal's_ballistic_conductance_per_fOhm_m2": 0.812, "percent_of_channels_reflected": 56.8, "program's_estimate_of_the_k_sum's_error_in_the_conductance_percent": 0.7}}, "clean_boundary's_specific_resistance_fOhm_m2": {"r²SCAN": 1.3, "PBEsol": 1.18, "LAK": 1.57, "PBEsol+SOC": 1.42}, "added_resistance_fOhm_m2": {"r²SCAN": 0.11, "PBEsol": 0.16, "LAK": -0.04, "PBEsol+SOC": 0.2}, "added_as_percent_of_the_clean": {"r²SCAN": 8, "PBEsol": 13, "LAK": -3, "PBEsol+SOC": 14}, "agreement": "The change is within our margin of 3% in some of the methods.", "in_r²SCAN": {"guest's_neighbours_within_1.25_times_its_shortest_bonds_A": {"W": [2.51, 2.51, 2.55, 2.6, 2.6, 2.6, 2.6, 2.72, 2.72, 3.1, 3.1]}, "widening_over_the_clean_boundary_A": -0.27, "grains'_slide_from_the_start_A": 0.11, "largest_change_in_a_distance_under_3.5_A_from_the_start_A": 0.28, "guest's_Bader_charge_e": -0.54}, "notes_on_the_results": {"doubts": ["The methods differ by more than twofold on what the guest adds, so its size is unsettled.", "In r²SCAN and PBEsol and LAK and PBEsol+SOC this cell or the clean one lacks the second, refined self-consistent run, so their difference is less sure.", "In the transmission's longer slab r²SCAN leaves a force of 0.11 eV/Å on a relaxed atom."]}}], "the_boundary": {"about": "In r²SCAN, for the clean boundary in the periodic bicrystal. A bond joins atoms within 3.83 Å. An atom is disturbed if its neighbours lie, as a root mean square, over a tenth of the shortest bond from their places in either grain.", "lattice_constants_A": [3.169, 3.169, 3.169], "energy_J_m2": 2.741, "excess_volume_A3_per_A2": 0.34, "repeat's_area_A2": 31.0, "the_boundary's_plane_is": "no mirror or glide plane", "disturbed_atoms_per_nm2": 32.3, "net_bonds_missing_per_nm2": 12.9, "shortest_distances_A": {"bicrystal": {"W–W": 2.58}, "bulk": {"W–W": 2.74}}}, "structure_at_3.23_guests_per_nm2": {"guest's_place_among_the_atoms_between_counted_from_0": 18, "repeat_in_the_plane_A": [[4.4816, 0.0, 0.0], [0.0, 6.9066, 0.0]], "lower_crystal": {"fills_the_heights_below_A": 3.523, "vectors_A": [[-4.4816, 0.0, 0.0], [0.0, -6.9066, 0.0], [2.2408, 2.181, 0.5141]], "atoms_A": [["W", 1.12, 1.155, 6.35]]}, "atoms_between_A": [["W", 3.361, 4.065, 3.78], ["W", 1.12, 6.245, 4.291], ["W", 3.361, 1.518, 4.809], ["W", 1.12, 3.704, 5.314], ["W", 3.361, 5.881, 5.844], ["W", 1.12, 1.159, 6.345], ["W", 3.361, 3.341, 6.87], ["W", 1.12, 5.515, 7.39], ["W", 3.361, 0.798, 7.885], ["W", 1.12, 3.003, 8.372], ["W", 3.361, 5.152, 8.953], ["W", 1.12, 0.403, 9.403], ["W", 3.361, 2.641, 9.919], ["W", 1.12, 4.81, 10.559], ["W", 3.361, 0.023, 10.965], ["W", 1.12, 2.257, 11.265], ["W", 3.361, 4.518, 12.382], ["W", 1.12, 6.734, 12.557], ["Si", 3.361, 1.969, 12.557], ["W", 1.12, 2.3, 13.835], ["W", 3.361, 0.02, 14.131], ["W", 1.12, 4.839, 14.574], ["W", 3.361, 2.667, 15.186], ["W", 1.12, 0.426, 15.692], ["W", 3.361, 5.173, 16.153], ["W", 1.12, 3.027, 16.73], ["W", 3.361, 0.821, 17.215], ["W", 1.12, 5.539, 17.721], ["W", 3.361, 3.363, 18.233], ["W", 1.12, 1.183, 18.76], ["W", 3.361, 5.901, 19.255], ["W", 1.12, 3.726, 19.791], ["W", 3.361, 1.543, 20.294], ["W", 1.12, 6.27, 20.807], ["W", 3.361, 4.088, 21.319], ["W", 1.12, 1.908, 21.845], ["W", 3.361, 6.632, 22.351]], "upper_crystal": {"fills_the_heights_above_A": 22.609, "vectors_A": [[4.4816, 0.0, 0.0], [0.0, 6.9066, 0.0], [-2.2408, -2.181, 0.5141]], "atoms_A": [["W", 3.361, 5.904, 19.267]]}}, "run_times": ["r²SCAN relaxation between two leads, in our DFT code (65 atoms): 14 s on one H200.", "r²SCAN relaxation of a bicrystal and its third vector, in our DFT code (100 atoms): 17 s on one H100.", "r²SCAN relaxation of a bicrystal and its third vector, in our DFT code (100 atoms): 43 s on 32 vCPUs (AMD EPYC).", "r²SCAN relaxation between two leads, in our DFT code, 2 runs (65 to 130 atoms): 15 to 20 s each on one H100.", "r²SCAN transmission in our DFT code, 3 runs (95 to 190 atoms): 68 to 265 s each on one H100.", "PBEsol transmission in our DFT code, 3 runs (95 to 190 atoms): 58 to 266 s each on one H100.", "LAK transmission in our DFT code, 2 runs (95 to 190 atoms): 158 to 395 s each on one H100.", "PBEsol+SOC transmission in our DFT code, 3 runs (95 to 190 atoms): 290 to 1,475 s each on one H100.", "LAK transmission in our DFT code (95 atoms): 3,139 s on 32 vCPUs (Intel Xeon).", "r²SCAN relaxation of a bicrystal and its third vector, in our DFT code, 2 runs (50 atoms): 98 to 122 s each on 16 vCPUs (Intel Xeon)."]}